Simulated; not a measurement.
{"formula": "Mg2Ir2Zn3", "space_group": "C2/m", "property": "optical response and colour of a metal", "method": {"name": "r²SCAN", "program": "dft", "known_error": "In our tests on 21 metals, its reflectance near 633 nm missed the measured one by 4 percentage points in the median, but by 19 to 28 in copper, TiN and AuAl₂, and in an earlier test by 38 in VN."}, "notes": ["The spectrum is that of independent particles, without local fields or spin–orbit coupling. The free electrons' damping isn't calculated, but taken as 0.1 eV. The transitions between bands are smeared by 0.1 eV, and their lifetimes, which would smooth peaks and dips, are left out.", "A reflectance is a flat surface's at normal incidence, and the colour is that of its mirror reflection in daylight. They and ε are means over polarisations. The film is free-standing and has that mean ε, and the sunlight is AM1.5G. The sphere is far smaller than the wavelength, and a value for a range is a mean over photon energy.", "The lowest plasmon is taken as the first energy at which ε₁ rises through zero with an ε₂ under 2, or under 5 if that zero is sharp. The strongest peak of energy loss can lie far higher. Over 8 eV ε₁ often grazes zero, so the plasmon can be many eV wide, and another zero could have counted. Its energy hasn't been tested against measurement."], "values": {"unscreened_plasma_energy_of_free_electrons_eV": 4.97, "least_unscreened_plasma_energy_over_polarisations_eV": 3.96, "polarisation_of_plasmon_and_onset": "in the direction in which the crystal conducts best", "lowest_plasmon_eV": 15.85, "interband_onset_eV": null, "reflectance_percent": {"450 nm": 55, "550 nm": 60, "633 nm": 64, "650 nm": 64}, "permittivity_at_633_nm": {"ε1": -8.8, "ε2": 18}, "interband_ε2": {"0.5 eV": 51, "0.75 eV": 47, "1 eV": 38, "1.25 eV": 33, "1.5 eV": 26, "2 eV": 17, "3 eV": 9.8, "5 eV": 6.8}, "plasmonic_quality_−ε1/ε2_at_633_nm": 0.48, "colour_CIELAB": {"L*": 82, "a*": 2, "b*": 5, "C*": 6}, "sunlight_absorbed_by_an_opaque_piece_percent": 36, "daylight_through_a_10_nm_film_percent": 28, "width_of_hyperbolic_range_eV": 0.0, "absorption_of_a_small_sphere_in_water_um2_per_um3": {"400 to 700 nm": 20, "700 to 1350 nm": 4.4}, "mean_interband_ε2_from_800_to_2500_nm": 39}, "structure": {"cell": {"a": 8.804, "b": 4.098, "c": 6.688, "beta": 111.63}, "sites": [["Mg", "4i", 0.3625, 0, 0.2208], ["Ir", "4i", 0.3456, 0, 0.8072], ["Zn", "2a", 0, 0, 0], ["Zn", "4i", 0.1337, 0, 0.4298]], "relaxed_in": "r²SCAN", "starting_structure": "a calculated one from the Alexandria database"}, "ground_state": {"method": "r²SCAN", "program": "dft", "energy_above_hull_meV_per_atom": 90, "magnetic_order": "none"}, "notes_on_the_results": {"notes": ["The free electrons' plasma energy is 4.97 eV (6.1 along b, 4.6 nearly perpendicular to the bc plane and 4.0 at 8° from c). The plasmon is given for light polarised in the direction in which the crystal conducts best. With the transitions between bands, the lowest plasmon lies at 15.85 eV, where that polarisation's ε₁ rises through zero and ε₂, with the free electrons' part, is 1.0.", "Up to 8 eV, the mean ε₂ of the transitions between bands has a local peak of 52 at 0.6 eV. For light polarised in the direction in which the crystal conducts best, the ε₂ of the transitions between bands is already over 1 at 0.3 eV, the lowest energy that is looked at, so no onset is given. A clear window, in which it stays under 1 just above the plasmon, is looked for only where the plasmon lies under 5 eV.", "At 633 nm, by axis, ε is −14 + 16i along b, −12 + 20i at 46° from c and −0.58 + 20i at 24° from a. Depending on the polarisation, the reflectance runs from 54 to 71%, a contrast of 17 points.", "The absorption of a small sphere of it in water has no strong, clear peak between 0.5 and 5 eV, but rises to 76 μm² per μm³ by 5 eV. The sphere's plasmon needs ε₁ near −3.5 and a small ε₂.", "From 0.92 eV to 1.75 eV, ε₁ is negative for one polarisation and positive for another, and that is the widest of several such stretches. But to count as hyperbolic it has to be larger in size than ε₂ in both, and no such range is 0.05 eV wide. Within that stretch it comes nearest at 1.24 eV, where ε is −31 + 36i along b and 5.7 + 25i at 24° from a."]}, "run_times": {"this_property": ["r²SCAN single point with independent-particle optics (7 atoms, 576 k-points, 288-point k-mesh for the optics, 91 bands, k·p interpolation between the k-points): 3.5 min on 4 vCPUs (Intel Xeon)."]}}